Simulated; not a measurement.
{"formula": "Cr2Cu3Sb4", "space_group": "P6_3/mmc", "property": "Bader charges", "method": {"name": "r²SCAN, with Bader's analysis of the density", "program": "our DFT code", "known_error": "In our tests on over 100 crystals, our DFT code's and VASP's mean charges of an element differed by 0.01 e in the median, and by about 0.3 e at most, in perchlorates, where our DFT code's match a calculation with all the electrons."}, "notes": ["Sites are numbered by element in the order of the structure's list, and are given only where an element's atoms differ by 0.05 e or more.", "A Bader charge is not an oxidation state: in a salt it's usually smaller, and in an alloy it also counts how the atoms share the space.", "Our own script averages the atoms' charges, and gives any maximum of the density on a bond between two like atoms of a non-metal or metalloid to those atoms.", "Electrons between the atoms, as in an electride, count as an atom's unless the density has a maximum there.", "The values leave out spin–orbit coupling.", "The remaining notes are on the crystal's structure and ground state.", "r²SCAN puts the magnetic metals Cr, Fe and Co too low in energy beside many of their compounds, so one that has been made can seem unstable, most of all where that element is among its competing phases.", "r²SCAN can give a metal moments that are too large, or that the real one lacks, and can choose the wrong order."], "caution": "The crystal's structure or ground state is in some doubt; see the notes after the results.", "structure": {"cell": {"a": 8.508, "c": 5.309}, "sites": [["Cr", "2a", 0, 0, 0], ["Cr", "2c", "1/3", "2/3", 0.25], ["Cu", "6g", 0.5, 0, 0], ["Sb", "2d", "1/3", "2/3", 0.75], ["Sb", "6h", 0.1561, 0.3122, 0.25]], "relaxed_in": "r²SCAN", "starting_structure": "a guess, made by putting other elements into another crystal's structure, and relaxing or resizing it with learned potentials"}, "values": {"mean_charges_e": {"Cr": 0.64, "Cu": -0.01, "Sb": -0.31}, "charges_of_unlike_sites_e": {"Cr1": 0.58, "Cr2": 0.7}, "mean_basin_volumes_Å3": {"Cr": 11.4, "Cu": 13.9, "Sb": 25.5}}, "ground_state": {"method": "r²SCAN", "program": "our DFT code", "energy_above_hull_meV_per_atom": 109, "magnetic_order": "antiferromagnetic"}, "notes_on_the_results": {"notes": ["The remaining notes are on the crystal's structure and ground state.", "A non-collinear magnetic order, of which none was calculated, is likely to be lower.", "In its magnetic order, a distortion shifts atoms by up to 0.07 Å, which is averaged out in the structure that is given."]}, "run_times": {"this_property": ["Our DFT code, r²SCAN single point with Bader charges (36 atoms, 144 k-points, spin-polarised): 7.9 min on 16 vCPUs (Intel Xeon)."]}}